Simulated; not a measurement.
{"formula": "FeAsSe", "space_group": "Pmn2_1", "property": "plasma frequency and Fermi velocity", "method": {"name": "r²SCAN", "program": "The DFT code and BoltzTraP2 26.3.1", "known_error": "In our tests on 28 metals, its plasma frequencies missed the measured ones by 13% in the median and were mostly too high, most of all in the magnets Fe and FeSn, at 1.7 and 2.6 times the measured."}, "notes": ["BoltzTraP2 interpolated the bands from 4118 irreducible k-points. The sums over the Fermi surface are at 300 K, without spin–orbit coupling. The plasma frequency is Drude's, unscreened. All electrons are taken to have one mean free path λ, which isn't calculated. Correlations that make electrons heavier are left out.", "These are the figures of the magnetic order that is given, and can change much with that order.", "The remaining notes are on the crystal's structure and ground state.", "r²SCAN can give a metal moments that are too large, or that the real one lacks, and can choose the wrong order."], "caution": "Some of these results are doubtful; see the notes after them.", "structure": {"cell": {"a": 3.348, "b": 5.88, "c": 4.956}, "sites": [["Fe", "2a", 0, 0.2501, 0], ["As", "2a", 0, 0.6103, 0.2014], ["Se", "2a", 0, 0.8791, 0.8116]], "relaxed_in": "r²SCAN", "starting_structure": "a calculated one from the Open Quantum Materials Database"}, "values": {"plasma_frequency_eV": 1.05, "rms_fermi_velocity_1e5_m_per_s": 2.93, "resistivity_times_mean_free_path_1e-16_ohm_m2": 146, "lowest_plasma_frequency_eV": 0.83, "highest_plasma_frequency_eV": 1.25, "resistivity_times_mean_free_path_along_best_axis_1e-16_ohm_m2": 129, "resistivity_times_mean_free_path_along_worst_axis_1e-16_ohm_m2": 162}, "ground_state": {"method": "r²SCAN", "program": "dft", "energy_above_hull_meV_per_atom": 50, "magnetic_order": "antiferromagnetic"}, "notes_on_the_results": {"notes": ["The plasma frequency is 1.25 eV along c, 1.02 along a and 0.83 along b, with a root mean square of 1.05. On their own k-mesh, these sums have 0.079 states per eV and atom at the Fermi level.", "The resistivity times λ is 129 × 10⁻¹⁶ Ω m² along c, 150 along a and 162 along b, with a harmonic mean of 146.", "In this method it has few carriers, whose number rests on a slight overlap of the bands, so these figures are only rough."]}, "run_times": {"this_property": ["r²SCAN single point with band energies, 11 runs (6 atoms, 840 k-points, spin-polarised): from 18 s (bands at 548 k-points) to 1.9 min (bands at 1,029 k-points) on 16 vCPUs, summing to 9.8 min.", "BoltzTraP2, band interpolation and Boltzmann transport, 3 runs (6 atoms, 8 bands): from 3 s (548 irreducible k-points) to 12 s (1,440 irreducible k-points) on 4 vCPUs (AMD EPYC), summing to 19 s.", "BoltzTraP2, band interpolation and Boltzmann transport (6 atoms, 8 bands, 4,118 irreducible k-points): 51 s on 32 vCPUs (AMD EPYC).", "Together these used 3.1 vCPU-hours."]}}